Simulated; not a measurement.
{"formula": "C14H8Br2O2", "space_group": "P2_12_12", "property": "spin–orbit splittings at the band edges", "method": {"name": "r²SCAN with spin–orbit coupling", "program": "dft", "known_error": "In our tests on 11 semiconductors with no atom heavier than tellurium, r²SCAN's split-off energies were typically 5% under the measured ones (in Carrier and Wei, arXiv:cond-mat/0403409), while its gaps are usually too narrow, and its spin splittings have had only one test against measurement (Sakano et al., arXiv:1205.3005)."}, "notes": ["The bands, and so the gap, were made self-consistent with spin–orbit coupling, with no atom moved.", "Coordinates of k are in the reciprocal axes of the conventional cell.", "The remaining notes are on the crystal's structure and ground state.", "In a crystal of molecules, the gap in r²SCAN+rVV10 was typically 35 to 45% narrower than by G₀W₀ in our tests."], "values": {"r²SCAN_gap_without_the_coupling_eV": 2.35, "r²SCAN_gap_with_the_coupling_eV": 2.35, "valence_top_at": "near k = (0.5, 0.17, 0)", "conduction_bottom_at": "near k = (0.5, 0.17, 0)", "valence_spin_splitting_meV": 0, "conduction_spin_splitting_meV": 0}, "structure": {"cell": {"a": 5.82, "b": 26.163, "c": 3.833}, "sites": [["C", "4c", 0.006, 0.12, 0.4877], ["C", "4c", 0.0504, 0.9728, 0.4033], ["C", "4c", 0.0713, 0.6033, 0.187], ["C", "4c", 0.087, 0.0701, 0.5357], ["C", "4c", 0.1349, 0.1615, 0.5971], ["C", "4c", 0.1536, 0.6523, 0.2451], ["C", "4c", 0.2028, 0.5622, 0.2964], ["H", "4c", 0.0905, 0.4033, 0.056], ["H", "4c", 0.0733, 0.2001, 0.5582], ["H", "4c", 0.1581, 0.8739, 0.3606], ["H", "4c", 0.1412, 0.5239, 0.2484], ["O", "4c", 0.2338, 0.9674, 0.2523], ["Br", "4c", 0.0303, 0.2917, 0.0995]], "relaxed_in": "r²SCAN+rVV10", "starting_structure": "a measured one from the Crystallography Open Database"}, "ground_state": {"method": "r²SCAN+rVV10", "program": "dft", "energy_above_hull_meV_per_atom": 268, "magnetic_order": "none"}, "notes_on_the_results": {"notes": ["Without the coupling, neither edge is a threefold level that lies clear of the other bands, so no split-off energy is given.", "Spins at the valence edge: the band's two branches lie within 1 meV of each other. At the zone-boundary point k = (0.5, 0, 0) the level is fourfold, or nearly, so no one linear coefficient describes it.", "Spins at the conduction edge: the band's two branches lie within 1 meV of each other. At the zone-boundary point k = (0.5, 0, 0) the level is fourfold, or nearly, so no one linear coefficient describes it.", "The remaining notes are on the crystal's structure and ground state.", "Its volume ends 7% smaller than in the measured structure from which it began. The calculation leaves out thermal and zero-point expansion."]}, "run_times": {"this_property": ["r²SCAN single point (52 atoms, 20 k-points): 26 s on 4 vCPUs (Intel Xeon).", "r²SCAN single point (52 atoms, 70 k-points): 40 s on 16 vCPUs (Intel Xeon).", "r²SCAN single point with band energies, 2 runs (52 atoms, 20 k-points): 14 s (bands at 8 k-points) and 32 s (bands at 50 k-points) on 16 vCPUs (Intel Xeon).", "r²SCAN+SOC single point with band energies (52 atoms, 20 k-points, with a search for the band edges over many further k-points): 3.5 min on 16 vCPUs (Intel Xeon).", "Together these used 81 vCPU-minutes."]}}